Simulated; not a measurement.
{"material": "amorphous Sn₄₃Ga₃₄Zn₂₃ oxide", "family": "amorphous oxide semiconductors", "design": {"base": "Sn", "second": "Zn", "second_percent": 23, "third": "Ga", "third_percent": 34, "fourth": null, "fourth_percent": 0}, "nominal_atomic_percent": {"Ga": 13.08, "O": 61.54, "Sn": 16.54, "Zn": 8.85}, "method": "One cell of this glass, which learned potentials quenched from the melt and DFT then relaxed. One cell's values scatter about the glass's. Springs kept the hot anions from pairing. So fast a quench leaves more disorder than a real glass has, and the composition may really crystallise or unmix. VASP then calculated the cells in r²SCAN+rVV10 at one k-point, without spin. A cell counts as relaxed if no force is over 0.15 eV/Å. A learned potential proposes how the ions follow a strain or a field, and directions in which it slides are pinned. That can leave one cell's modulus a fifth too high. The moduli are Voigt's averages, an upper bound. Neighbours are counted within 1.32 times the cation's usual distance to its three nearest anions, and their means are over the cations. The mean bond length averages each kind of bond's median. The formation energy is from the elements' crystals and molecules, whose runs had their own cutoff and k-meshes, with no correction. The electrons' responses are plain r²SCAN's. ε∞ is from our DFT code, by perturbation theory on a 3×3×3 mesh, with the cells as VASP had relaxed them. The ions' part of κ is VASP's, with Born charges from a finite field at one k-point. The spectrum is VASP's, of independent electrons on a 3×3×3 mesh, with the empty bands raised by HSE06's shift. Tauc's line is fitted where α is 30,000 to 200,000 per cm, and no gap is given where it ends well below the cells' lowest transitions. The index is at 633 nm, from our DFT code's ε∞, with that spectrum's dispersion.", "check_against_measurements": {"summary": "Against measurements on dense films and bulk glasses of oxides and oxynitrides, this method's mean error, and its root-mean-square error in a change, were: density 1% low and 5% (45 cases); Young's modulus 18% low and 21% (29 cases); index 1% high and 3% (34 cases); dielectric constant κ 3% low and 37% (76 cases); Tauc gap 13% low and 23% (31 cases, and 1 with no value). Over amorphous materials of all sorts, they were 1% high and 2% for 50 bond lengths, and 1% high and 13% for 53 coordination numbers. No formation energy or thermal conductivity was compared. Those cases had ε∞ from VASP's finite field at one k-point, so the index and κ with our DFT code's ε∞ haven't been compared with measurements.", "properties": {"density": {"bar": "met", "least_change_taken_as_resolved": "12%"}, "Young's modulus": {"bar": "missed, with an error in a change of 21% (23% among films), against a bar of 11% and 64% for predicting no change", "least_change_taken_as_resolved": "26%"}, "refractive index": {"bar": "missed, with an error in a change of 4.1% among films, against a bar of 3.5% and 19% for predicting no change", "least_change_taken_as_resolved": "7%"}, "dielectric constant κ": {"bar": "missed, with an error in a change of 37% (45% among films), against a bar of 15% and 90% for predicting no change", "least_change_taken_as_resolved": "57%"}, "mean bond length": {"bar": "missed, with an error in a change of 2.7% among films, against a bar of 2% and 22% for predicting no change", "least_change_taken_as_resolved": "4%"}, "mean coordination number": {"bar": "missed, with an error in a change of 13% (15% among films), against a bar of 10% and 69% for predicting no change", "least_change_taken_as_resolved": "17%"}}}, "atoms_in_the_cell": {"Ga": 12, "O": 61, "Sn": 17, "Zn": 9}, "density_g_per_cm3": 5.903, "youngs_modulus_gpa": 120.394, "mean_coordination": 5.263, "mean_bond_length_angstrom": 2.011, "formation_energy_ev_per_atom": -1.777, "static_dielectric_constant": 14.054, "refractive_index": 2.035, "bulk_modulus_gpa": 105.758, "shear_modulus_gpa": 45.943, "electronic_dielectric_constant": 3.974, "hse06_gap_between_levels_at_gamma_ev": 2.667, "failures": [], "structure_from_the_learned_potential": {"cubic_cell_side_angstrom": 10.778, "positions_angstrom": {"Ga": [[8.56, 0.944, 5.576], [1.142, 6.618, 2.753], [6.408, 6.062, 2.755], [0.234, 8.68, 5.001], [5.315, 8.038, 6.703], [2.152, 2.598, 4.075], [3.85, 6.442, 1.504], [7.183, 6.221, 8.173], [1.152, 3.974, 1.547], [5.799, 9.166, 1.535], [3.049, 9.927, 6.464], [7.798, 0.952, 2.071]], "O": [[7.124, 7.383, 6.443], [3.321, 0.972, 6.658], [4.69, 9.598, 5.338], [7.202, 0.721, 0.213], [3.678, 8.572, 7.662], [3.279, 0.908, 10.356], [0.041, 7.053, 4.14], [1.965, 2.772, 8.451], [10.09, 8.641, 6.686], [5.112, 5.162, 1.65], [7.915, 10.032, 5.497], [4.621, 3.868, 6.702], [4.624, 6.989, 5.319], [8.885, 10.567, 8.198], [8.609, 4.208, 4.637], [1.237, 10.419, 7.056], [4.997, 9.942, 10.775], [0.62, 2.676, 2.941], [2.579, 2.785, 1.175], [1.764, 5.718, 9.02], [1.112, 8.096, 1.504], [7.865, 5.438, 9.757], [6.865, 10.199, 2.699], [6.588, 8.0, 0.168], [0.165, 0.889, 9.218], [7.581, 4.827, 7.065], [7.404, 2.17, 6.466], [5.722, 1.293, 8.47], [3.587, 7.46, 10.734], [10.151, 9.704, 3.665], [9.87, 9.472, 10.328], [10.33, 6.427, 10.593], [4.07, 9.755, 2.549], [4.93, 1.435, 1.75], [8.373, 7.641, 8.742], [1.255, 0.186, 1.03], [9.466, 0.597, 1.303], [9.03, 8.201, 1.711], [8.487, 2.677, 9.474], [7.819, 5.624, 1.522], [1.409, 8.37, 8.964], [9.964, 1.764, 6.514], [5.27, 7.605, 2.525], [7.692, 7.092, 3.809], [1.522, 3.027, 5.711], [2.453, 5.729, 6.233], [10.405, 4.303, 7.753], [2.84, 0.974, 3.679], [5.507, 1.848, 4.813], [8.103, 2.903, 1.773], [2.939, 6.747, 3.188], [5.645, 3.22, 10.693], [5.985, 4.936, 4.281], [5.4, 6.736, 8.358], [3.315, 3.961, 3.645], [2.116, 8.922, 5.087], [10.583, 5.045, 2.467], [8.488, 1.585, 3.819], [6.128, 9.304, 7.944], [0.244, 3.381, 0.039], [2.026, 5.634, 1.192]], "Sn": [[5.086, 8.368, 9.512], [5.1, 1.975, 6.783], [3.801, 8.323, 4.014], [9.55, 3.315, 3.201], [8.77, 3.269, 7.485], [10.772, 9.608, 8.45], [1.569, 1.949, 10.251], [8.033, 9.003, 7.239], [4.055, 5.023, 5.201], [1.499, 7.088, 10.487], [7.433, 3.965, 0.198], [1.227, 1.608, 7.025], [5.318, 1.227, 10.378], [10.537, 9.652, 1.601], [8.992, 0.716, 10.047], [8.487, 7.252, 10.761], [3.057, 0.585, 1.719]], "Zn": [[1.582, 4.443, 7.333], [10.663, 4.852, 9.534], [4.929, 0.334, 3.903], [2.474, 7.016, 7.67], [9.283, 6.536, 2.871], [4.427, 3.382, 1.771], [8.145, 9.034, 3.744], [7.614, 5.829, 5.326], [6.878, 3.191, 4.661]]}}, "structure_relaxed_by_dft": {"cubic_cell_side_angstrom": 10.752, "positions_angstrom": {"Ga": [[8.548, 0.933, 5.567], [1.143, 6.586, 2.758], [6.408, 6.047, 2.764], [0.232, 8.668, 5.001], [5.305, 8.028, 6.675], [2.148, 2.571, 4.059], [3.856, 6.406, 1.499], [7.156, 6.204, 8.152], [1.151, 3.957, 1.546], [5.783, 9.138, 1.518], [3.041, 9.911, 6.436], [7.766, 0.957, 2.064]], "O": [[7.114, 7.358, 6.433], [3.306, 0.982, 6.645], [4.7, 9.575, 5.318], [7.175, 0.687, 0.208], [3.665, 8.565, 7.646], [3.272, 0.903, 10.318], [0.027, 7.04, 4.137], [1.947, 2.775, 8.437], [10.063, 8.616, 6.68], [5.139, 5.13, 1.621], [7.886, 9.999, 5.482], [4.582, 3.864, 6.681], [4.622, 6.969, 5.298], [8.854, 10.558, 8.177], [8.604, 4.194, 4.644], [1.216, 10.393, 7.017], [4.972, 9.924, 10.739], [0.609, 2.647, 2.934], [2.579, 2.765, 1.177], [1.759, 5.718, 8.997], [1.113, 8.08, 1.52], [7.85, 5.441, 9.741], [6.82, 10.184, 2.712], [6.577, 7.984, 0.157], [0.166, 0.871, 9.211], [7.541, 4.795, 7.056], [7.38, 2.148, 6.455], [5.703, 1.277, 8.434], [3.586, 7.448, 10.714], [10.138, 9.715, 3.668], [9.822, 9.426, 10.312], [10.315, 6.419, 10.583], [4.049, 9.708, 2.517], [4.936, 1.424, 1.756], [8.367, 7.63, 8.717], [1.252, 0.177, 1.024], [9.447, 0.614, 1.301], [8.997, 8.206, 1.727], [8.462, 2.676, 9.464], [7.822, 5.621, 1.531], [1.421, 8.387, 8.971], [9.949, 1.761, 6.506], [5.263, 7.578, 2.519], [7.675, 7.083, 3.819], [1.515, 3.033, 5.692], [2.431, 5.735, 6.192], [10.362, 4.311, 7.728], [2.833, 0.941, 3.674], [5.48, 1.846, 4.784], [8.072, 2.908, 1.766], [2.943, 6.702, 3.2], [5.622, 3.209, 10.64], [5.968, 4.916, 4.267], [5.366, 6.715, 8.341], [3.308, 3.943, 3.611], [2.12, 8.89, 5.066], [10.565, 5.032, 2.471], [8.462, 1.58, 3.809], [6.119, 9.285, 7.933], [0.232, 3.365, 0.039], [2.037, 5.612, 1.181]], "Sn": [[5.06, 8.353, 9.483], [5.088, 1.977, 6.751], [3.803, 8.301, 3.996], [9.523, 3.302, 3.193], [8.74, 3.253, 7.478], [10.743, 9.59, 8.434], [1.564, 1.941, 10.233], [8.016, 8.984, 7.223], [4.032, 5.019, 5.173], [1.504, 7.081, 10.469], [7.383, 3.991, 0.215], [1.23, 1.611, 7.004], [5.303, 1.224, 10.34], [10.513, 9.639, 1.608], [8.963, 0.721, 10.024], [8.488, 7.275, 10.728], [3.056, 0.574, 1.714]], "Zn": [[1.558, 4.453, 7.3], [10.624, 4.841, 9.515], [5.019, 0.309, 3.84], [2.479, 6.998, 7.651], [9.261, 6.526, 2.869], [4.42, 3.368, 1.806], [8.131, 9.013, 3.738], [7.613, 5.803, 5.326], [6.859, 3.178, 4.644]]}}, "run_times": ["r²SCAN response to a field in our DFT code, 4 runs (96 to 104 atoms): 26 to 31 s each on one H100."]}